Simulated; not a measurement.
{"material": "Ca2MgPd2", "space_group": "Immm (71)", "method": "Plane-wave PAW DFT in our DFT code, on a perfect, fully ordered crystal, which may really be disordered, or stable only at another pressure or temperature. The main method, r²SCAN, relaxed it at 0 K within its space group, and searched its primitive cell for a lower electronic or magnetic state. Its Fermi surface is in r²SCAN, PBEsol, LAK (the meta-GGA of Lebeda, Aschebrock and Kümmel), HSE06 and r²SCAN with spin–orbit coupling, all from that structure and any moments, with no further search. Spin–orbit coupling is left out unless it's named. The interpolated bands were cut into sheets at a row of energies, for a thermal mean at 295 K, and Chambers's formula was summed over the electrons' semiclassical orbits on them, without magnetic breakdown. Except in any section on phonons, the scattering isn't calculated. Every state is assumed to have either the same mean free path λ or the same relaxation time, whose size then cancels from the weak-field Hall coefficient. In r²SCAN with spin–orbit coupling the sheets are the program's coarser ones, since the run with the usual ones failed. The Hall tensors for assumed scattering in r²SCAN with spin–orbit coupling, at 295 K, and any bands' parts of them, come instead from further runs, in which our own code summed the weak-field limit of Chambers's formula over the sheets' triangles, with no orbits. Those sheets were cut at the usual accuracy, though in r²SCAN with spin–orbit coupling without the program's optional refinement.", "definitions": "The Hall tensor R is that of E = (R B) × J, and is negative for electrons. Its mean is a third of its trace. The Hall density is 1/|eR|, from that mean, and counts the carriers only for a single round pocket. ρλ is the resistivity times an equal path, and its mean is that of the mean conductivity. The Hall mobility is the size of the mean R over the mean resistivity, so in an anisotropic metal it mixes directions. It's left out where the anisotropy is extreme, or puts it above the mobility for every choice of axes. The ballistic conductance is per area of the named plane. x lies along a, y in the plane of a and b, and z at right angles to both.", "tests": "Our tests, as shares of a Hall tensor's largest component (or of 0.5e-10 m³/C, if that is more), for assumed scattering: in the main method, finer meshes and sheets moved about 4,000 metals' tensors at 0 K by a median 0.3%, about one in 100 by over 10%, and the worst by 56%. Our own sum over the triangles stands in for the orbits where the usual sheets failed, where ρλ differs over tenfold between directions, or where the tensors at 0 and 295 K lie very far apart. In PBEsol, VASP with BoltzTraP2 repeated 131 cells of up to 8 atoms within a median 2.5% for equal paths and 5% for equal times, though a tenth were over about 20% off, and the worst 73%. The finer settings moved the mean transverse magnetoresistance at 100 T nm by a median 0.3% of itself and up to 20%, where it's over 0.001%. HSE06's k-mesh is twice as coarse as the others', and neither it nor the phonons' meshes were tested.", "lab_check": "Our Hall coefficients missed their lab check, which was fixed beforehand for equal paths. In 15 nonmagnetic compounds at room temperature, two of them silicides and none an aluminide, the main method's differed from the measured ones by a median 59%, with one sign wrong, and 5 of 14 elements' signs were wrong too. For equal times the compounds' differed by 57%, with no sign wrong. With the phonons' own scattering they differed by 39%, with no sign wrong, in the 14 that gave a value. Most of the measurements are of films or were read off figures, and three doubtful ones were left out. Other studies of three of our worst misses, which we looked for only afterwards, differ from those used by up to tenfold and lie nearer to ours, so these figures may overstate our errors up to twofold.", "series": ["Crystals in Immm with 2 Ca, 2 Pd and 1 X in the primitive cell: Hall coefficients"], "doubts": ["Some of these results are doubtful; see the notes after them."], "with_the_phonons'_scattering": "Its phonons weren't calculated, so its stability is unchecked too.", "Hall_coefficient_at_295_K_for_assumed_scattering_1e-10_m3_C": {"r²SCAN": {"equal_mean_free_paths": {"field along a": 0.817, "field along b": 0.738, "field along c": 0.059, "mean": 0.538}, "equal_relaxation_times": {"field along a": 0.06, "field along b": -0.695, "field along c": 0.288, "mean": -0.116}}, "PBEsol": {"equal_mean_free_paths": {"field along a": 1.27, "field along b": 1.25, "field along c": 0.191, "mean": 0.902}, "equal_relaxation_times": {"field along a": 0.282, "field along b": -0.476, "field along c": 0.593, "mean": 0.133}}, "LAK": {"equal_mean_free_paths": {"field along a": 0.602, "field along b": 0.184, "field along c": 0.066, "mean": 0.284}, "equal_relaxation_times": {"field along a": -0.031, "field along b": -0.89, "field along c": 0.078, "mean": -0.281}}, "HSE06": {"equal_mean_free_paths": {"field along a": 0.714, "field along b": 0.261, "field along c": 0.14, "mean": 0.371}, "equal_relaxation_times": {"field along a": -0.341, "field along b": -1.01, "field along c": 0.04, "mean": -0.436}}, "r²SCAN with spin–orbit coupling": {"equal_mean_free_paths": {"field along a": 0.823, "field along b": 0.746, "field along c": 0.044, "mean": 0.538}, "equal_relaxation_times": {"field along a": 0.049, "field along b": -0.702, "field along c": 0.044, "mean": -0.203}}}, "its_mean_for_equal_paths": {"sign": "All 5 methods with a value have it positive, though they share that assumption.", "range_across_methods_1e-10_m3_C": 0.618, "as_percent_of_their_mean_size": 120.0, "equal_times_give_the_opposite_sign_in": ["r²SCAN", "LAK", "HSE06", "r²SCAN with spin–orbit coupling"]}, "from_that_mean": {"PBEsol": {"sign": "as of holes", "Hall_density_1e22_per_cm3": 6.92, "Hall_density_per_atom": 1.57, "Hall_mobility_for_each_nm_of_path_cm2_V_s": 0.62}}, "by_band_in_r²SCAN_for_equal_paths": {"about": "The bands near the Fermi level, upwards in energy, but for those with next to no part. Two that a screw axis sticks together on a face of the zone count as one.", "bands": [{"percent_of_the_conductivity": 4.0, "part_of_the_mean_Hall_coefficient_1e-10_m3_C": 0.58}, {"percent_of_the_conductivity": 51.3, "part_of_the_mean_Hall_coefficient_1e-10_m3_C": 0.933}, {"percent_of_the_conductivity": 44.6, "part_of_the_mean_Hall_coefficient_1e-10_m3_C": -0.873}, {"percent_of_the_conductivity": 0.1, "part_of_the_mean_Hall_coefficient_1e-10_m3_C": -0.102}]}, "magnetoresistance": {"about": "The rise of the resistivity in a field, in % and to no finer than 0.001, for equal paths. It depends only on the field times the path. A mean is over fields and currents along x, y and z. These values have no lab check.", "transverse_mean": {"r²SCAN": {"100 T nm": 1.4, "1000 T nm": 33.0}, "PBEsol": {"100 T nm": 1.4, "1000 T nm": 33.0}, "LAK": {"100 T nm": 1.4, "1000 T nm": 33.0}, "HSE06": {"100 T nm": 1.4, "1000 T nm": 33.0}, "r²SCAN with spin–orbit coupling": {"100 T nm": 1.3, "1000 T nm": 33.0}}, "longitudinal_mean": {"r²SCAN": {"100 T nm": 0.76, "1000 T nm": 15.0}, "PBEsol": {"100 T nm": 0.76, "1000 T nm": 16.0}, "LAK": {"100 T nm": 0.79, "1000 T nm": 14.0}, "HSE06": {"100 T nm": 0.78, "1000 T nm": 14.0}, "r²SCAN with spin–orbit coupling": {"100 T nm": 0.73, "1000 T nm": 14.0}}, "in_r²SCAN_at_100_T_nm": {"field along x": {"current along x": 0.87, "current along y": 0.88, "current along z": 0.74}, "field along y": {"current along x": 1.7, "current along y": 0.7, "current along z": 1.1}, "field along z": {"current along x": 2.0, "current along y": 1.6, "current along z": 0.69}}}, "Fermi_surface": {"r²SCAN": {"rho_lambda_1e-16_ohm_m2": {"along a": 12.8, "along b": 13.8, "along c": 17.3, "mean": 14.4}, "mean_speed_1e5_m_s": 7.71, "ballistic_conductance_1e15_S_m2": {"(001)": 0.426, "(100)": 0.531, "(010)": 0.525, "(110)": 0.549, "(101)": 0.546, "(011)": 0.517, "(111)": 0.551}}, "PBEsol": {"rho_lambda_1e-16_ohm_m2": {"along a": 12.9, "along b": 13.9, "along c": 17.6, "mean": 14.5}, "mean_speed_1e5_m_s": 7.26, "ballistic_conductance_1e15_S_m2": {"(001)": 0.419, "(100)": 0.527, "(010)": 0.519, "(110)": 0.542, "(101)": 0.538, "(011)": 0.514, "(111)": 0.545}}, "LAK": {"rho_lambda_1e-16_ohm_m2": {"along a": 12.4, "along b": 14.2, "along c": 16.8, "mean": 14.2}, "mean_speed_1e5_m_s": 7.84, "ballistic_conductance_1e15_S_m2": {"(001)": 0.438, "(100)": 0.543, "(010)": 0.519, "(110)": 0.553, "(101)": 0.56, "(011)": 0.513, "(111)": 0.555}}, "HSE06": {"rho_lambda_1e-16_ohm_m2": {"along a": 12.6, "along b": 14.3, "along c": 16.5, "mean": 14.3}, "mean_speed_1e5_m_s": 9.01, "ballistic_conductance_1e15_S_m2": {"(001)": 0.445, "(100)": 0.538, "(010)": 0.514, "(110)": 0.548, "(101)": 0.554, "(011)": 0.512, "(111)": 0.551}}, "r²SCAN with spin–orbit coupling": {"rho_lambda_1e-16_ohm_m2": {"along a": 12.8, "along b": 13.8, "along c": 17.4, "mean": 14.4}, "mean_speed_1e5_m_s": 7.61, "ballistic_conductance_1e15_S_m2": {"(001)": 0.425, "(100)": 0.528, "(010)": 0.525, "(110)": 0.548, "(101)": 0.542, "(011)": 0.516, "(111)": 0.549}}}, "at_0_K": {"Hall_coefficient_1e-10_m3_C": {"r²SCAN": {"equal_mean_free_paths": {"field along a": 0.81, "field along b": 1.19, "field along c": 0.088, "mean": 0.696}, "equal_relaxation_times": {"field along a": 0.098, "field along b": -0.524, "field along c": 0.288, "mean": -0.046}}}, "largest_change_of_a_component_with_finer_meshes_and_sheets_in_r²SCAN": {"equal_mean_free_paths": {"1e-10_m3_C": 0.003, "percent_of_the_largest_component": 0.3}, "equal_relaxation_times": {"1e-10_m3_C": 0.004, "percent_of_the_largest_component": 0.8}}}, "copper_calculated_likewise": {"Hall_coefficient_at_295_K_1e-10_m3_C": {"with_the_phonons'_scattering": {"r²SCAN": -0.399, "PBEsol": -0.389, "RPBE": -0.477}, "equal_mean_free_paths": {"r²SCAN": -0.357, "PBEsol": -0.358, "LAK": -0.35, "HSE06": -0.375}, "equal_relaxation_times": {"r²SCAN": -0.452, "PBEsol": -0.453, "LAK": -0.444, "HSE06": -0.472}}, "transverse_magnetoresistance_at_100_T_nm_percent": {"r²SCAN": 0.027, "PBEsol": 0.027, "LAK": 0.027, "HSE06": 0.028}}, "structure_in_r²SCAN": {"conventional_cell": {"lengths_A": [4.3127, 5.9054, 8.886], "angles_deg": [90.0, 90.0, 90.0]}, "primitive_vectors_A": [[-2.1563, 2.9527, 4.443], [2.1563, -2.9527, 4.443], [2.1563, 2.9527, -4.443]], "fractional_sites": [["Ca", 0.3005, 0.3005, 0.0], ["Ca", 0.6995, 0.6995, 0.0], ["Mg", 0.0, 0.5, 0.5], ["Pd", 0.2649, 0.0, 0.2649], ["Pd", 0.7351, 0.0, 0.7351]]}, "notes_on_the_results": {"doubts": ["The mean Hall coefficient's sign depends on the scattering: r²SCAN's for equal paths is the opposite of that for equal times, and so may be wrong.", "In r²SCAN its bands' parts of the mean Hall coefficient for equal paths nearly cancel, so unequal scattering could change even its sign."]}, "run_times": ["r²SCAN relaxation of the crystal, with a search for lower electronic states, in our DFT code (5 atoms): 639 s on 32 vCPUs (Intel Xeon).", "r²SCAN Fermi sheets at 295 K, with their orbits in a magnetic field, in our DFT code (5 atoms): 375 s on 16 vCPUs (Intel Xeon).", "r²SCAN Fermi sheets at 0 K, with their orbits in a magnetic field, in our DFT code, 2 runs (5 atoms): 30 to 89 s each on 16 vCPUs (AMD EPYC).", "PBEsol Fermi sheets at 295 K, with their orbits in a magnetic field, in our DFT code (5 atoms): 220 s on 16 vCPUs (Intel Xeon).", "LAK Fermi sheets at 295 K, with their orbits in a magnetic field, in our DFT code (5 atoms): 324 s on 16 vCPUs (Intel Xeon).", "HSE06 Fermi sheets at 295 K, with their orbits in a magnetic field, in our DFT code (5 atoms): 306 s on 16 vCPUs (AMD EPYC).", "r²SCAN with spin–orbit coupling Fermi sheets at 295 K, with their orbits in a magnetic field, in our DFT code, in which at least one calculation stopped for want of memory: 160 s on 16 vCPUs (Intel Xeon).", "r²SCAN with spin–orbit coupling Fermi sheets at 295 K, with their orbits in a magnetic field, in our DFT code (5 atoms): 108 s on 16 vCPUs (Intel Xeon).", "r²SCAN with spin–orbit coupling Fermi sheets at 295 K, for the sum over their triangles, in our DFT code (5 atoms): 107 s on 16 vCPUs (AMD EPYC)."]}